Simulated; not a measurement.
{"formula": "MgInAlTe4", "space_group": "I-4", "property": "Pockels effect", "method": {"name": "r²SCAN perturbation theory for χ⁽²⁾, the Raman tensors and the Born charges, and r²SCAN+rVV10 finite displacements for the vibrations at Γ, in a clamped cell at 0 K and at low optical frequency", "program": "The DFT code, with our own scripts for combining those by Veithen, Gonze and Ghosez's formula", "known_error": "In our tests on ten bulk crystals with gaps over 1.5 eV in r²SCAN, a main entry was typically 16% from the measured one and 0.6 to 1.3 times it, but three or four times off against films of AlN and GaN, and other entries were rougher."}, "notes": ["r is in Voigt's notation, with x, y and z along a, b and c. Symmetry gives the entries that aren't listed, and all change sign in the inverted crystal.", "Each largest value is over all polarisations of the light and directions of the field. The field's sense, which isn't given, is the one that makes r positive, and its parts' signs follow that.", "A field E changes the refractive index n by −n³rE/2.", "The values leave out spin–orbit coupling.", "The remaining notes are on the crystal's structure and ground state.", "The gap in r²SCAN+rVV10 is typically 20 to 30% too narrow, by our tests.", "With spin–orbit coupling a gap in r²SCAN+rVV10 is usually too narrow, so it needn't be nearer the real one than the gap without."], "structure": {"cell": {"a": 6.198, "c": 12.212}, "sites": [["Mg", "2a", 0, 0, 0], ["In", "2c", 0, 0.5, 0.25], ["Al", "2b", 0, 0, 0.5], ["Te", "8g", 0.2144, 0.2608, 0.6303]], "relaxed_in": "r²SCAN+rVV10", "starting_structure": "a calculated one, made by putting other elements into a structure from the Materials Project or the Crystallography Open Database and relaxing it with the learned potential PET-OMat"}, "values": {"largest_r_pm_per_V": 5.29, "largest_n3r_pm_per_V": 99.3, "largest_n3r_over_the_permittivity_along_the_field_pm_per_V": 10.3, "of_the_largest_r": {"light_polarised": "at θ = 64° from z and φ = −38° from x", "field": "at θ = 39° from z and φ = −35° from x", "electrons_part_pm_per_V": 4.68, "ions_part_pm_per_V": 0.61, "clamped_permittivity_along_the_field": 9.78, "vibrations_that_give_most": [{"frequency_cm-1": 76, "part_pm_per_V": 1.1, "kinetic_energy": "66% on Te and 31% on In"}, {"frequency_cm-1": 156, "part_pm_per_V": -0.74, "kinetic_energy": "55% on Te and 45% on In"}]}, "of_the_largest_n3r_over_the_permittivity": {"light_polarised": "at θ = 58° from z and φ = −38° from x", "field": "at θ = 51° from z and φ = −35° from x", "refractive_index": 2.66, "r_pm_per_V": 5.24, "electrons_part_pm_per_V": 4.78, "ions_part_pm_per_V": 0.46, "clamped_permittivity_along_the_field": 9.6, "vibrations_that_give_most": [{"frequency_cm-1": 76, "part_pm_per_V": 0.81, "kinetic_energy": "66% on Te and 31% on In"}, {"frequency_cm-1": 156, "part_pm_per_V": -0.54, "kinetic_energy": "55% on Te and 45% on In"}]}, "r_pm_per_V": {"r63": -4.95, "r41": -3.98, "r13": 1.32, "r51": 1.27}, "electrons_parts_pm_per_V": {"r63": -3.96, "r41": -3.91, "r13": 1.37, "r51": 1.35}, "ions_parts_pm_per_V": {"r63": -0.99, "r41": -0.07, "r13": -0.05, "r51": -0.08}, "refractive_indices_for_light_polarised": {"across c": 2.655, "along c": 2.671}}, "ground_state": {"method": "r²SCAN+rVV10", "program": "dft", "energy_above_hull_meV_per_atom": 0, "magnetic_order": "none"}, "notes_on_the_results": {"notes": ["The electrons' response keeps r²SCAN's own gap, which is about 1.8 eV on its k-mesh, though a mesh can miss the band edges. The cell is clamped, as above its acoustic resonances, so the part that a piezoelectric strain adds is left out.", "The product n³r is largest for about the same light and field as r."]}, "run_times": {"this_property": ["r²SCAN DFPT Raman tensors and χ⁽²⁾ with their ground state (7 atoms, 4×4×4 k-mesh, 6×6×6 k-mesh for the density and further k-points of its own for the field's response): 2.2 min on 16 vCPUs (Intel Xeon).", "r²SCAN+rVV10 finite-difference Γ-point phonons with their ground state (7 atoms, 75 k-points): 65 s on 16 vCPUs (Intel Xeon).", "r²SCAN DFPT permittivity and Born charges with their ground state (7 atoms, 75 k-points, 7×7×7 k-mesh for the density and further k-points of its own for the field's response): 62 s on 16 vCPUs (AMD EPYC).", "Together these used 69 vCPU-minutes."]}}